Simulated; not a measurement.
{"formula": "BiTiS2", "space_group": "P2/c", "property": "electric field gradients and quadrupole couplings", "method": {"name": "r²SCAN", "program": "dft", "known_error": "In our tests on 74 crystals, 83 quadrupole couplings of various elements lay typically 10% from the measured ones, and within 25% four times in five, though small ones can be far off."}, "notes": ["The gradients are for atoms at rest. Vzz is the tensor's principal value of largest size. A coupling is the size of eQVzz/h, for the isotope's tabulated quadrupole moment Q (Stone, IAEA, INDC(NDS)-0833, 2021, and for Bi arXiv:2503.19488). The gradients are calculated with harder PAW data than usual, which can change the gradients at elements other than Bi by about a tenth.", "Spin–orbit coupling is left out, which can move the gradients at and beside Bi. In our tests it moved some heavy elements' by next to nothing, and Bi's in Bi₂Se₃ by over half."], "caution": "Some of these results are doubtful; see the notes after them.", "values": {"sites": {"Bi": {"Vzz_1e21_V_per_m2": 70.8, "asymmetry": 0.07, "Vzz_axis": "towards a neighbouring S", "isotope": "209Bi", "quadrupole_coupling_size_MHz": 722, "highest_NQR_line_MHz": 120}, "Ti": {"Vzz_1e21_V_per_m2": -2.76, "asymmetry": 0.06, "isotope": "49Ti", "quadrupole_coupling_size_MHz": 16.5, "highest_NQR_line_MHz": 3.53}, "S": {"Vzz_1e21_V_per_m2": 4.73, "asymmetry": 0.02, "isotope": "33S", "quadrupole_coupling_size_MHz": 7.93, "highest_NQR_line_MHz": 3.97}}}, "structure": {"cell": {"a": 8.785, "b": 3.442, "c": 5.996, "beta": 103.54}, "sites": [["Bi", "2e", 0, 0.1925, 0.25], ["Ti", "2f", 0.5, 0.7485, 0.25], ["S", "4g", 0.3338, 0.2463, 0.3601]], "relaxed_in": "r²SCAN", "starting_structure": "a calculated one from the Alexandria database"}, "ground_state": {"method": "r²SCAN", "program": "dft", "energy_above_hull_meV_per_atom": 33, "magnetic_order": "none"}, "notes_on_the_results": {"notes": ["By Löwdin's projections, Bi's p orbital along the axis of Vzz holds 0.73 electrons, and the two across it 1.04 each on average. These counts move charge from anions to cations, so they compare only between sites with like neighbours, and to about 0.03 electron. In our tests such counts followed large changes of a gradient, but not always those of about 10%.", "At Ti and S, a coarser mesh of k-points may change the gradient by up to a quarter, or by 0.04 × 10²¹ V/m² where it is small."]}, "run_times": {"this_property": ["r²SCAN single point with electric field gradients, 2 runs (8 atoms, 800 eV cutoff): 33 s (1,056 k-points) and 47 s (2,240 k-points) on 16 vCPUs (AMD EPYC).", "r²SCAN single point (8 atoms, 576 k-points): 13 s on 16 vCPUs (AMD EPYC).", "Together these used 25 vCPU-minutes."]}}